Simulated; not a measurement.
{"reaction": "Sb(NEt2)3 → Sb(NEt2)2 + NEt2", "what": "Loss of NEt2 from tris(diethylamido)antimony as a radical, in the gas", "ligands": {"NEt2": "diethylamido"}, "about": "Each species is calculated as one uncharged molecule in vacuum, in its lowest form found, whatever its form in a real solid, liquid or vapour. Molecules are chosen to fill series, and some have never been made.", "series": ["Loss of NEt2 from M(NEt2)3 as a radical, in the gas", "Loss of X from SbX3 as a radical, in the gas", "Loss of NEt2 from Sb(NEt2)Z2 as a radical, in the gas"], "method": {"program": "The DFT code, in Gaussian basis sets, with all electrons and scalar relativity (X2C).", "structures": "Shapes, conformers and spins were searched with the learned potential OrbMol-v2. The lowest few of each spin were then relaxed in PBE0-D3(BJ), which also gave the harmonic vibrations. That used x2c-TZVPPall on C and H, and the energies' basis on other atoms.", "energies": "Single points on those structures, each with a search for lower electronic states, in x2c-TZVPPall (quadruple zeta from K on) with added diffuse functions, and with no counterpoise correction. Open shells are unrestricted, and so is a singlet where that lowers it. Each species has the spin that is lowest in ωB97M-V, which is the main method. ωB97M(2) is a double hybrid.", "CCSD(T)": "On restricted Hartree–Fock orbitals, in x2c-TZVPPall, plus MP2's change on going to x2c-QZVPPall with added diffuse functions. Hf to Hg instead have cc-pwCVTZ-PP and cc-pwCVQZ-PP, with core potentials. The valence is correlated, with any shells just under it, and the rest is frozen. It isn't extrapolated to a complete basis.", "thermal_terms": "An ideal gas at 1 bar, of rigid rotors with PBE0-D3(BJ)'s unscaled harmonic vibrations. The entropy of modes under about 100 cm⁻¹ is damped by Grimme's formula. Only one conformer counts, so entropies and free energies of floppy molecules are rough. All the methods share these terms, and the spin–orbit shift.", "charges_and_bond_orders": "Intrinsic charges and spin populations come from the DFT code's own form of intrinsic atomic orbitals, and bond orders are Wiberg–Mayer indices in similar orbitals.", "spin_orbit_coupling": "Its shift is that of self-consistent two-component PBE0, in a triple-zeta basis with spin–orbit core potentials on heavy atoms. A light degenerate radical has its first-order lowering instead, and a free F, Cl or Br atom has its hydride's shift plus that lowering (an atom's from the DFT code's built-in PBE atom)."}, "check_against_measurements": "This reaction counts as unchecked, as the check had too few cases like it. On 36 measured main-group bond enthalpies (nearly all to H, halogens or alkyls, and none of them to Ga or In), ωB97M-V is off by a mean of 10 kJ/mol (3.1%), and passes the marks that were set beforehand.", "check_of_the_search": "Of 139 random reactions that were searched again, with 2.5 times the effort and other random starts, 0 of 263 species and 2 of 32 saddles came out over 4 kJ/mol lower. The largest fall in a barrier was 41 kJ/mol (13%). The reaction enthalpies moved by a mean of 0.1 kJ/mol (0.04%). That leaves out 1 whose repeat hadn't ended.", "products_less_reactants": {"enthalpy_at_298_K_kJ_per_mol": {"ωB97M-V": 227.1, "PBE0-D3(BJ)": 215.2, "r²SCAN-D4": 200.1, "ωB97M(2)": 235.7, "CCSD(T)": 234.7}, "agreement": "The 5 values agree on its sign. They span 36 kJ/mol, or 16% of ωB97M-V's.", "its_parts_kJ_per_mol": {"ωB97M-V electronic energy": 240.7, "spin–orbit shift": -1.0, "PBE0-D3(BJ) zero-point energy": -14.5, "heating to 298 K": 2.0}, "PBE0-D3(BJ)_entropy_at_298_K_J_per_mol_K": 217, "ωB97M-V_Gibbs_energy_at_1_bar_kJ_per_mol": {"298 K": 162, "500 K": 118, "700 K": 74}, "D3(BJ)_dispersion's_part_of_PBE0's_value_kJ_per_mol": 33.7}, "the_broken_bond_in_PBE0-D3(BJ)": {"ligand": "NEt2", "distances_Å": {"Sb–N": 2.041}, "bond_order": 0.8, "relaxed_force_constant_N_per_m": 249, "ligand's_intrinsic_charge_e": -0.36, "ligand's_Bader_charge_e": -0.53, "electronic_energy_to_part_the_unrelaxed_fragments_kJ_per_mol": 264, "their_relaxation_afterwards_kJ_per_mol": {"the rest": -19, "the ligand": -17}}, "ceilings_on_the_rate": {"method": "A rough ceiling, as no path was searched: the equilibrium constant, times the rate at which the two products would rejoin if every collision of hard spheres 5 Å across did so, and at most kT/h. A barrier to rejoining, a change of spin or the need to line up makes the real rate lower, perhaps by powers of ten. It's the forward rate alone, in the high-pressure limit, so a small molecule at a reactor's pressure can be far slower, and a surface far faster. The rates aren't checked against measurements, and an error of 10 kJ/mol changes one 8-fold at 300 °C. The methods share their entropies, whose error can be tenfold too, and isn't in the spread.", "200 °C": {"log10_of_the_rate_per_s": {"ωB97M-V": -3.9, "PBE0-D3(BJ)": -2.6, "r²SCAN-D4": -0.9, "ωB97M(2)": -4.9, "CCSD(T)": -4.8}, "spread_across_methods_in_powers_of_ten": 3.9, "in_ωB97M-V": {"set_by": "the products' parting", "ΔH_kJ_per_mol": 226, "log10_of_the_prefactor_of_exp(−ΔH/RT)_per_s": 21.0}}, "300 °C": {"log10_of_the_rate_per_s": {"ωB97M-V": 0.4, "PBE0-D3(BJ)": 1.5, "r²SCAN-D4": 2.9, "ωB97M(2)": -0.4, "CCSD(T)": -0.3}, "spread_across_methods_in_powers_of_ten": 3.3, "in_ωB97M-V": {"set_by": "the products' parting", "ΔH_kJ_per_mol": 225, "log10_of_the_prefactor_of_exp(−ΔH/RT)_per_s": 20.9}}, "400 °C": {"log10_of_the_rate_per_s": {"ωB97M-V": 3.5, "PBE0-D3(BJ)": 4.4, "r²SCAN-D4": 5.6, "ωB97M(2)": 2.8, "CCSD(T)": 2.9}, "spread_across_methods_in_powers_of_ten": 2.8, "in_ωB97M-V": {"set_by": "the products' parting", "ΔH_kJ_per_mol": 223, "log10_of_the_prefactor_of_exp(−ΔH/RT)_per_s": 20.8}}}, "species": [{"species": "Sb(NEt2)3", "name": "tris(diethylamido)antimony", "formula": "C12H30N3Sb", "spin": "singlet", "starts_relaxed": {"by the learned potential": 52, "by DFT, until clearly higher": 2}, "in_PBE0-D3(BJ)": {"bonds_to_the_centre": [{"ligand": "NEt2", "count": 1, "distances_Å": {"Sb–N": 2.041}, "bond_order": 0.8, "relaxed_force_constant_N_per_m": 249, "ligand's_intrinsic_charge_e": -0.36}, {"ligand": "NEt2", "count": 1, "distances_Å": {"Sb–N": 2.028}, "bond_order": 0.84, "relaxed_force_constant_N_per_m": 259, "ligand's_intrinsic_charge_e": -0.36}, {"ligand": "NEt2", "count": 1, "distances_Å": {"Sb–N": 2.017}, "bond_order": 0.84, "relaxed_force_constant_N_per_m": 286, "ligand's_intrinsic_charge_e": -0.36}], "angles_degrees": {"N–Sb–N": [92, 93, 106]}, "centre's_charge_e": {"intrinsic": 1.09, "Bader": 1.61}, "dipole_moment_D": 0.22, "highest_filled_level_eV": -5.71, "orbital_gap_eV": 5.48, "zero_point_energy_kJ_per_mol": 1093.8, "entropy_at_298_K_J_per_mol_K": 663, "strongest_harmonic_infrared_bands_[cm⁻¹,km/mol]": [[1038, 212], [2973, 130], [3045, 199], [3119, 220], [3126, 150]], "atoms_Å": "Sb 0.000 0.000 0.000; C 3.561 1.702 1.700; C 2.441 1.600 0.677; N 1.963 0.241 0.503; C 2.901 -0.680 -0.112; C 3.368 -0.317 -1.516; H 3.244 1.286 2.658; H 4.457 1.166 1.379; H 3.841 2.746 1.852; H 1.598 2.206 1.016; H 2.780 2.049 -0.269; H 3.776 -0.790 0.540; H 2.425 -1.664 -0.139; H 2.520 -0.230 -2.200; H 3.911 0.629 -1.535; H 4.037 -1.088 -1.905; C -2.331 -2.674 1.250; C -1.146 -2.705 0.294; N -0.007 -1.905 0.695; C 0.663 -2.305 1.914; C 1.297 -3.685 1.830; H -3.154 -3.280 0.864; H -2.691 -1.651 1.385; H -2.066 -3.067 2.234; H -0.832 -3.745 0.139; H -1.476 -2.351 -0.689; H -0.013 -2.278 2.781; H 1.444 -1.567 2.112; H 1.982 -3.746 0.982; H 0.551 -4.474 1.719; H 1.861 -3.895 2.742; C -1.093 0.438 3.863; C -0.136 1.075 2.866; N -0.645 1.162 1.517; C -1.798 2.006 1.299; C -1.526 3.490 1.497; H -2.003 1.028 3.988; H -1.384 -0.561 3.533; H -0.621 0.352 4.843; H 0.792 0.499 2.832; H 0.149 2.072 3.231; H -2.638 1.706 1.943; H -2.147 1.847 0.273; H -0.731 3.827 0.829; H -2.424 4.076 1.289; H -1.221 3.710 2.522"}}, {"species": "Sb(NEt2)2", "name": "bis(diethylamido)antimony", "formula": "C8H20N2Sb", "spin": "doublet", "⟨S²⟩_in_ωB97M-V": 0.755, "starts_relaxed": {"by the learned potential": 56, "by DFT, until clearly higher": 2}, "in_PBE0-D3(BJ)": {"bonds_to_the_centre": [{"ligand": "NEt2", "count": 1, "distances_Å": {"Sb–N": 2.027}, "bond_order": 0.93, "relaxed_force_constant_N_per_m": 266, "ligand's_intrinsic_charge_e": -0.32}, {"ligand": "NEt2", "count": 1, "distances_Å": {"Sb–N": 2.015}, "bond_order": 0.94, "relaxed_force_constant_N_per_m": 298, "ligand's_intrinsic_charge_e": -0.31}], "angles_degrees": {"N–Sb–N": [94]}, "centre's_charge_e": {"intrinsic": 0.63, "Bader": 1.01}, "centre's_intrinsic_spin_population": 0.8, "dipole_moment_D": 0.63, "highest_filled_level_eV": -4.57, "orbital_gap_eV": 2.64, "zero_point_energy_kJ_per_mol": 726.7, "entropy_at_298_K_J_per_mol_K": 543, "strongest_harmonic_infrared_bands_[cm⁻¹,km/mol]": [[1036, 115], [1401, 86], [3004, 152], [3046, 134], [3122, 218]], "atoms_Å": "Sb 0.000 0.000 0.000; C -4.105 1.143 -0.564; C -2.610 1.415 -0.618; N -1.858 0.708 0.398; C -2.174 1.016 1.776; C -1.945 2.464 2.188; H -4.606 1.634 -1.401; H -4.557 1.521 0.355; H -4.307 0.072 -0.624; H -2.442 2.501 -0.562; H -2.225 1.097 -1.590; H -3.217 0.743 1.984; H -1.569 0.361 2.411; H -2.580 3.150 1.623; H -0.906 2.756 2.021; H -2.173 2.600 3.247; C -0.166 -0.069 -3.989; C 0.325 -0.939 -2.842; N -0.559 -0.928 -1.699; C -1.735 -1.766 -1.776; C -1.451 -3.249 -1.582; H 0.520 -0.119 -4.838; H -0.244 0.971 -3.668; H -1.150 -0.390 -4.338; H 1.313 -0.584 -2.528; H 0.478 -1.967 -3.197; H -2.236 -1.610 -2.740; H -2.440 -1.432 -1.012; H -1.015 -3.424 -0.596; H -2.371 -3.832 -1.659; H -0.754 -3.628 -2.332"}}, {"species": "NEt2", "name": "diethylaminyl radical", "formula": "C4H10N", "smiles": "CC[N]CC", "spin": "doublet", "⟨S²⟩_in_ωB97M-V": 0.754}], "run_times": ["search over shapes, conformers and spins, with the learned potential OrbMol-v2, 3 runs (15 to 46 atoms): 29 to 1,111 s each on 4 vCPUs (AMD EPYC).", "PBE0-D3(BJ) relaxations and vibrations, in the DFT code, 2 runs (31 to 46 atoms): 772 to 776 s each on 16 vCPUs (AMD EPYC, Intel Xeon).", "single points in four functionals, with PBE0's charges and bond orders, in the DFT code, 2 runs (31 to 46 atoms): 173 to 361 s each on 16 vCPUs (AMD EPYC).", "PBE0-D3(BJ) relaxations and vibrations, in the DFT code (15 atoms): 48 s on 4 vCPUs (AMD EPYC).", "single points in four functionals, with PBE0's charges and bond orders, in the DFT code (15 atoms): 64 s on 4 vCPUs (AMD EPYC).", "PBE0 single points without and with spin–orbit coupling, in the DFT code (46 atoms): 33 s on 16 vCPUs (AMD EPYC).", "CCSD(T) in a triple-zeta basis, and MP2 in a quadruple-zeta one, in the DFT code, 2 runs (31 to 46 atoms): 147 to 233 s each on one H200.", "PBE0 single points without and with spin–orbit coupling, in the DFT code (31 atoms): 249 s on 8 vCPUs (AMD EPYC).", "PBE0 single points without and with spin–orbit coupling, in the DFT code (15 atoms): 57 s on 4 vCPUs (AMD EPYC).", "CCSD(T) in a triple-zeta basis, and MP2 in a quadruple-zeta one, in the DFT code (15 atoms): 129 s on 16 vCPUs (AMD EPYC).", "PBE0-D3(BJ) single points of the two unrelaxed fragments, in the DFT code (31 atoms): 14 s on 16 vCPUs (AMD EPYC)."]}